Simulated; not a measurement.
{"formula": "Rb3HgCl5", "space_group": "I4/mcm", "property": "electric field gradients and quadrupole couplings", "method": {"name": "r²SCAN+rVV10", "program": "dft", "known_error": "These runs use's own PAW data, which differ from the ground state's."}, "notes": ["The gradients are for atoms at rest. Vzz is the tensor's principal value of largest size. A coupling is the size of eQVzz/h, for the isotope's tabulated quadrupole moment Q (Stone, IAEA, INDC(NDS)-0833, 2021). A site's number counts its element's sites in the structure's order.", "Spin–orbit coupling is left out, which can move the gradients at and beside Hg. In our tests it moved some heavy elements' by next to nothing, and Bi's in Bi₂Se₃ by over half.", "We haven't compared a gradient at Hg with measurement, so the known error doesn't cover it.", "The remaining notes are on the crystal's structure and ground state.", "The gap of a halide in r²SCAN+rVV10 is typically 25 to 35% too narrow, by our tests."], "structure": {"cell": {"a": 8.563, "c": 15.047}, "sites": [["Rb", "4a", 0, 0, 0.25], ["Rb", "8h", 0.1526, 0.6526, 0], ["Hg", "4b", 0, 0.5, 0.25], ["Cl", "4c", 0, 0, 0], ["Cl", "16l", 0.1604, 0.6604, 0.3535]], "relaxed_in": "r²SCAN+rVV10", "starting_structure": "a calculated one from the Alexandria database"}, "values": {"sites": {"Rb1": {"Vzz_1e21_V_per_m2": -1.21, "asymmetry": 0.0, "isotope": "87Rb", "quadrupole_coupling_size_MHz": 3.9, "highest_NQR_line_MHz": 1.95}, "Rb2": {"Vzz_1e21_V_per_m2": -4.81, "asymmetry": 0.37, "isotope": "87Rb", "quadrupole_coupling_size_MHz": 15.5, "highest_NQR_line_MHz": 7.93}, "Hg": {"Vzz_1e21_V_per_m2": -6.64, "asymmetry": 0.0, "Vzz_axis": "along c", "isotope": "201Hg", "quadrupole_coupling_size_MHz": 62.1, "highest_NQR_line_MHz": 31.0}, "Cl1": {"Vzz_1e21_V_per_m2": 0.46, "asymmetry": 0.0, "isotope": "35Cl", "quadrupole_coupling_size_MHz": 0.915, "highest_NQR_line_MHz": 0.457}, "Cl2": {"Vzz_1e21_V_per_m2": 13.5, "asymmetry": 0.04, "isotope": "35Cl", "quadrupole_coupling_size_MHz": 26.6, "highest_NQR_line_MHz": 13.3}}}, "ground_state": {"method": "r²SCAN+rVV10", "program": "dft", "energy_above_hull_meV_per_atom": 28, "magnetic_order": "none"}, "run_times": {"this_property": ["r²SCAN+rVV10 single point with electric field gradients (18 atoms, 75 k-points): 41 s on 4 vCPUs (Intel Xeon)."]}}